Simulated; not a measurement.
{"formula": "CrI2Cl", "space_group": "C2/m", "property": "relaxed structure and formation energy", "method": {"name": "r²SCAN+U+rVV10 (U = 1 eV on Cr)", "program": "dft", "known_error": "On oxides and halides with a U in our tests, it missed measured formation enthalpies by 0.03 eV per atom and volumes by 2% on average. Its competing phases and elements may have used any of our builds. Put on one zero, their energies agreed within 0.13 meV per atom in nine of ten, but about one magnetic run in fifty ended in another state."}, "notes": ["The values with spin–orbit coupling rest on a further run, with no atom moved and the spins started along c. All the others leave it out.", "The hull is built from a list of measured and predicted phases of these elements, in the same method. Most of those were relaxed by a learned potential and then loosely by DFT, which in a few left the potential's cell as it was.", "The energies of the metals with a U, and of O₂, F₂ and Cl₂, each have a shift that is fitted to measured formation enthalpies.", "The formation energy is relative to Cr's fitted energy, solid I₂ and Cl₂'s fitted energy.", "Our list of phases has no other structure of this formula, so none was compared.", "In our tests on five chlorides and bromides, the gap in r²SCAN with a U was up to 1.5 eV too narrow.", "r²SCAN+U+rVV10 can choose the wrong magnetic order, or give one to a crystal that really has none."], "caution": "Some of these results are doubtful; see the notes after them.", "structure": {"cell": {"a": 6.819, "b": 11.196, "c": 6.928, "beta": 107.95}, "sites": [["Cr", "4g", 0, 0.157, 0], ["I", "8j", 0.2471, 0.3258, 0.2375], ["Cl", "4i", 0.1933, 0, 0.2036]], "relaxed_in": "r²SCAN+U+rVV10 (U = 1 eV on Cr)", "before_relaxation": {"source": "a calculated one from the Open Quantum Materials Database", "space_group": "C2/m", "cell": {"a": 6.91, "b": 11.267, "c": 7.264, "beta": 107.77}, "sites": [["Cr", "4g", 0, 0.1573, 0], ["I", "8j", 0.2496, 0.3224, 0.226], ["Cl", "4i", 0.1872, 0, 0.1935]]}}, "values": {"formation_energy_eV_per_atom": -0.832, "energy_above_hull_meV_per_atom": 21, "band_gap_eV": 1.06, "gap_is_direct": false, "least_direct_gap_eV": 1.17, "density_g_per_cm3": 4.5, "volume_Å3_per_atom": 31.45, "magnetic_order": "ferromagnetic", "kind_of_order_is_decided_in_this_method": false, "net_moment_μB_per_formula_unit": 3.0, "formation_energy_with_spin_orbit_eV_per_atom": -0.824, "band_gap_with_spin_orbit_eV": 0.98, "dimensions_of_bonding": 2, "is_polar": false, "nearest_neighbours_Å": {"Cr–Cl": 2.38, "Cr–I": 2.72}, "neighbours": {"Cr": "2 Cl at 2.38 Å (85° apart) and 4 I (2 at 2.72 and 2 at 2.73 Å) [CrCl₂I₄ octahedron, angles 85 to 94°]", "I": "2 Cr at 2.72 and 2.73 Å (94° apart)", "Cl": "2 Cr at 2.38 Å (95° apart)"}, "shortest_distances_of_other_pairs_Å": {"Cr–Cr": 3.52}, "lowest_mixture_of_other_formulas": [{"formula": "CrI3", "space_group": "P3_112", "share_of_atoms": 0.667, "formation_energy_eV_per_atom": -0.566, "structure_is_from": "the Materials Project"}, {"formula": "CrCl3", "space_group": "R-3", "share_of_atoms": 0.333, "formation_energy_eV_per_atom": -1.428, "structure_is_from": "the Materials Project"}], "energy_above_that_mixture_meV_per_atom": 21}, "notes_on_the_results": {"notes": ["DFT reaches this structure both by itself and after a learned potential has taken the relaxation's first steps. No distortion of lower symmetry was looked for, except any that an order of spins or orbitals brings, so the crystal may be unstable against one.", "Through its 4 I and 2 Cl, Cr shares edges with 3 Cr.", "The strongest bonds, judged by their lengths, form layers, and the shortest contact between those is I–I at 4.00 Å.", "The relaxed crystal is itself among the listed phases, one from OQMD.", "The magnetic order is undecided, since the lowest states are too close to rank with confidence.", "The gap depends on the order: in r²SCAN+U+rVV10 and on the same k-points, another state, with opposed spins and no net moment, has a gap that is 0.23 eV wider.", "Occupations of the d shells' natural orbitals, out of 1 for each spin, with U = 1 eV on Cr: Cr, majority 0.99 × 3, 0.52, 0.44 and minority 0.26, 0.24, 0.07 × 2, 0.06.", "The band gap is indirect, from the zone-boundary point k = (0, 1, 0) to a point near k = (0.09, 1, −0.41). Both edges of the gap belong to the majority spin. The least direct gap within one spin lies at a point near k = (0.26, 1, −0.3). Here k is in the reciprocal axes of the conventional cell."]}, "run_times": {"relaxation_and_ground_state": ["The learned potential PET-OMat, first guess at the structure, which DFT may not use (8 atoms): 8 s on 4 vCPUs (AMD EPYC).", "r²SCAN+U+rVV10 single point, 16 runs: from 8 s (8 atoms, 24 k-points, spin-polarised, light settings) to 16 s (16 atoms, 12 k-points, spin-polarised, light settings) on 4 vCPUs (AMD EPYC), summing to 3.2 min.", "r²SCAN+U+rVV10 single point, 5 runs (spin-polarised, light settings): from 7 s (16 atoms, 18 k-points) to 10 s (32 atoms, 12 k-points) on 16 vCPUs (AMD EPYC), summing to 43 s.", "r²SCAN+U+rVV10 relaxation, 6 runs (spin-polarised): from 8 s (8 atoms, 3×3×3 k-mesh, 5 steps) to 21 s (8 atoms, 192 k-points, 4 steps) on 16 vCPUs (AMD EPYC), summing to 92 s.", "r²SCAN+U+rVV10 single point with band energies, 3 runs (8 atoms, 192 k-points, spin-polarised): from 12 s (bands at 25 k-points) to 19 s (bands at 88 k-points) on 16 vCPUs (AMD EPYC), summing to 45 s.", "r²SCAN+U+rVV10 single point with band energies (8 atoms, 3×3×3 k-mesh, bands at 18 k-points, spin-polarised): 14 s on 4 vCPUs (AMD EPYC).", "r²SCAN+U+rVV10+SOC single point with band energies (8 atoms, 3×3×3 k-mesh, bands at 18 k-points): 12 s on 16 vCPUs (AMD EPYC).", "Together these used 65 vCPU-minutes."]}}